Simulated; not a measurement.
{"material": "amorphous Ta₄₈W₂₆Ge₁₇Ti₉ oxide", "nominal_atomic_percent": {"Ge": 4.86, "O": 71.43, "Ta": 13.71, "Ti": 2.57, "W": 7.43}, "how_its_cells_were_made": "The learned potential PET-MAD-S 1.6 cooled 6 melts of about 102 atoms (starting temperature 3900 to 4400 K) at 86 to 96 K/ps, with its pressure corrected to DFT's, to 45% of their starting temperature, and then to 300 K in a few ps. VASP, in r²SCAN+rVV10 without spin, then relaxed each glass's atoms and volume at 0 K. Springs kept the hot anions from pairing. So fast a quench leaves more disorder than a real glass has, and the composition may really crystallise or unmix.", "cell": "Number 2 of 6. One cell's values scatter about the glass's.", "atoms_in_the_cell": {"Ge": 5, "O": 73, "Ta": 14, "Ti": 2, "W": 8}, "structure": {"method": "A learned potential's quench, last relaxed in r²SCAN+rVV10 by our DFT code.", "cubic_cell_side_angstrom": 11.563, "positions_angstrom": {"Ge": [[8.78, 1.05, 8.13], [10.21, 0.87, 10.82], [10.52, 6.49, 1.27], [10.52, 7.32, 7.51], [0.17, 9.96, 3.41]], "O": [[5.06, 10.79, 6.59], [6.81, 1.24, 0.08], [4.88, 1.24, 4.1], [0.86, 8.58, 4.26], [1.85, 6.28, 5.08], [2.72, 1.87, 2.76], [5.08, 6.44, 0.6], [0.18, 2.42, 3.59], [8.86, 11.36, 6.85], [4.89, 2.38, 6.77], [6.11, 6.83, 3.22], [6.93, 4.64, 7.35], [10.89, 2.31, 10.15], [4.55, 2.5, 0.59], [0.48, 0.1, 8.95], [3.23, 8.56, 0.96], [11.17, 11.13, 11.42], [11.47, 8.51, 6.64], [1.96, 7.19, 7.52], [9.44, 1.31, 0.8], [3.16, 11.06, 8.32], [7.49, 6.43, 10.78], [11.34, 7.02, 9.01], [8.47, 10.13, 0.21], [2.95, 9.04, 5.91], [11.21, 8.51, 11.14], [8.96, 0.33, 9.69], [10.82, 10.58, 5.06], [8.81, 7.15, 7.76], [2.99, 0.61, 5.6], [7.25, 1.39, 4.95], [10.59, 5.88, 6.46], [10.23, 10.38, 2.6], [11.42, 3.46, 0.88], [8.6, 3.38, 10.99], [6.74, 4.33, 4.29], [1.43, 4.56, 2.89], [5.88, 4.2, 9.99], [7.8, 6.33, 5.51], [9.99, 5.58, 11.47], [0.67, 9.36, 1.69], [0.57, 4.65, 9.92], [1.3, 11.32, 3.58], [10.15, 1.82, 7.36], [2.57, 3.39, 5.21], [7.01, 4.38, 1.13], [5.43, 10.83, 10.95], [6.09, 9.04, 1.41], [5.32, 0.18, 1.98], [0.47, 1.24, 5.84], [10.43, 5.45, 2.74], [7.37, 2.08, 8.15], [1.62, 4.66, 7.58], [7.7, 11.39, 2.41], [1.91, 9.59, 10.37], [6.32, 10.3, 4.45], [9.19, 3.21, 2.61], [6.76, 2.3, 2.64], [8.96, 3.92, 5.56], [2.89, 0.73, 10.85], [4.3, 4.04, 2.99], [0.71, 6.66, 1.17], [5.0, 1.69, 9.23], [4.22, 4.42, 8.01], [9.47, 4.52, 8.62], [2.54, 2.06, 7.87], [2.13, 6.92, 10.45], [4.32, 8.97, 3.55], [9.59, 1.48, 4.53], [3.42, 6.55, 2.82], [9.64, 7.92, 1.6], [4.47, 5.45, 5.24], [5.61, 7.75, 5.79]], "Ta": [[8.13, 2.96, 4.2], [6.76, 10.67, 0.8], [8.02, 2.5, 0.94], [4.81, 9.31, 5.34], [5.92, 3.31, 8.19], [1.41, 8.14, 0.22], [4.51, 2.27, 2.48], [8.8, 5.31, 6.98], [2.98, 5.14, 3.9], [4.83, 1.07, 10.92], [4.6, 7.89, 1.95], [1.73, 1.35, 4.38], [10.36, 4.15, 10.25], [10.26, 9.65, 0.83]], "Ti": [[4.05, 0.66, 7.04], [1.32, 6.11, 9.07]], "W": [[10.31, 0.55, 5.84], [2.9, 3.58, 7.07], [1.98, 11.2, 9.65], [6.32, 5.36, 11.37], [1.54, 7.88, 5.89], [6.19, 6.03, 4.77], [11.33, 3.84, 2.54], [6.44, 0.33, 3.66]]}}, "density": {"method": "The volume that VASP's r²SCAN+rVV10 gave after the learned potential's quench.", "known_error": "It was 4% from the measured density (root mean square) in 45 oxide glasses and dense films.", "g_per_cm3": 6.05}, "thermal_conductivity": {"method": "Calculated by the harmonic theory of Allen and Feldman, in r²SCAN+rVV10 without spin, by our plane-wave PAW DFT code. That relaxed the cell's atoms again at its volume, to 0.003 eV/Å, and found its force constants by perturbation theory, at 500 eV and Γ. They were interpolated to 4×4×4 wavevectors, with the long-ranged forces of the Born charges. A mode's diffusivity sums its couplings to the others by the heat flux, and we gave that sum's delta function a Gaussian's standard deviation of 1.1 meV, which is four spacings of the lower half of the modes. The modes have Bose–Einstein statistics, and the structure is frozen at every temperature. Anharmonicity, the long free paths of sound waves, any electrons' heat and a film's interfaces are left out.", "known_error": "It usually reads low, and it failed its check on films. For about 55 bulk oxide glasses at room temperature, it gave a median 0.8 of the measured value, and 0.65 to 1.1 for eight in ten. About a quarter of those were measured as diffusivities, which we multiplied by our own heat capacities. For 19 oxide and nitride films the median was 0.8 too, but that range was 0.5 to 1.6, and it predicted the changes between one laboratory's films no better than assuming none. In–Zn and In–Ga–Zn oxides read 0.45 to 0.75, and no oxide of Hf or Zr could be checked. Other temperatures are nearly unchecked, and the cold values can be much lower still, as Si₃N₄'s was at 100 K.", "at_300_k_w_per_m_k": 0.519, "along_x_y_and_z_at_300_k_w_per_m_k": [0.522, 0.545, 0.488], "by_temperature_w_per_m_k": {"100 K": 0.281, "150 K": 0.372, "200 K": 0.435, "250 K": 0.483, "300 K": 0.519, "400 K": 0.567, "500 K": 0.597, "600 K": 0.615}}, "dielectric_response": {"method": "Perturbation theory in r²SCAN+rVV10 by our DFT code, on a shifted 2×2×2 mesh, with the ions' part from the harmonic modes at Γ. One soft mode can dominate that part in a cell.", "known_error": "These weren't themselves checked against measurements. In 356 oxide cells both constants were a median 2% above those of a method in VASP, whose static constant erred by about 25% against measured oxides. That one was 1.6 to 1.8 times too high for five of nine films with much La or Zr, and only 0.4 to 0.6 of the four highest measured constants, those of Nb₂O₅, SrTa₂O₆, LaLuO₃ and a bismuth borate.", "electronic_dielectric_constant": 3.79, "static_dielectric_constant": 17.1, "mean_born_charges_e": {"Ge": 3.79, "O": -2.21, "Ta": 6.39, "Ti": 5.11, "W": 5.31}}, "run_times": ["r²SCAN+rVV10 relaxation, perturbation theory with a field and Allen–Feldman sums in our DFT code (102 atoms): 756 s on 16 vCPUs (AMD EPYC)."]}